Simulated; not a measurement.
{"formula": "Zr2Se2S", "space_group": "Immm", "property": "relaxed structure and formation energy", "method": {"name": "r²SCAN", "program": "dft", "known_error": "On compounds other than oxides and halides in our tests, it missed measured formation enthalpies by 0.06 eV per atom and volumes by 1.6% on average. Its competing phases and elements may have used any of our builds. Put on one zero, their energies agreed within 0.13 meV per atom in nine of ten, but about one magnetic run in fifty ended in another state."}, "notes": ["A learned potential took the relaxation's first steps, and DFT finished it. No distortion of lower symmetry was looked for, except any that an order of spins or orbitals brings, so the crystal may be unstable against one.", "The hull is built from a list of measured and predicted phases of these elements, in the same method. Most of those were relaxed by a learned potential and then loosely by DFT, which in a few left the potential's cell as it was.", "In our tests the cohesive energies of 22 transition metals missed by 0.4 eV per atom on average, and a compound carries its elements' errors in proportion.", "The states at the Fermi level are averaged over about 0.1 eV.", "Our list of phases has no other structure of this formula, so none was compared."], "structure": {"cell": {"a": 3.695, "b": 5.389, "c": 11.14}, "sites": [["Zr", "4i", 0, 0, 0.1577], ["Se", "4j", 0.5, 0, 0.3418], ["S", "2b", 0, 0.5, 0.5]], "relaxed_in": "r²SCAN", "before_relaxation": {"source": "a calculated one from the Alexandria database", "space_group": "Immm", "cell": {"a": 3.673, "b": 5.408, "c": 11.172}, "sites": [["Zr", "4i", 0, 0, 0.1617], ["Se", "4j", 0.5, 0, 0.3464], ["S", "2b", 0, 0.5, 0.5]]}}, "values": {"formation_energy_eV_per_atom": -1.649, "energy_above_hull_meV_per_atom": 41, "cohesive_energy_eV_per_atom": 5.53, "band_gap_eV": 0.0, "states_at_fermi_level_per_eV_per_atom": 0.43, "unenhanced_sommerfeld_coefficient_mJ_per_K2_per_mol_of_atoms": 1.0, "density_g_per_cm3": 5.58, "volume_Å3_per_atom": 22.18, "magnetic_order": "none", "dimensions_of_bonding": 3, "is_polar": false, "nearest_neighbours_Å": {"Zr–S": 2.55, "Zr–Se": 2.69}, "neighbours": {"Zr": "2 S at 2.55 Å and 4 Se (2 at 2.69 and 2 at 2.76 Å) [ZrS₂Se₄ octahedron, angles 84 to 93°]", "Se": "4 Zr (2 at 2.69 and 2 at 2.76 Å)", "S": "4 Zr at 2.55 Å"}, "shortest_distances_of_other_pairs_Å": {"Zr–Zr": 3.51}, "lowest_mixture_of_other_formulas": [{"formula": "ZrSe2", "space_group": "P-3m1", "share_of_atoms": 0.6, "formation_energy_eV_per_atom": -1.577, "structure_is_from": "the Materials Project"}, {"formula": "ZrS", "space_group": "P-6m2", "share_of_atoms": 0.4, "formation_energy_eV_per_atom": -1.859, "structure_is_by_analogy": true}], "energy_above_that_mixture_meV_per_atom": 41}, "notes_on_the_results": {"notes": ["Through its 4 Se and 2 S, Zr shares edges with 7 Zr, and corners with 4 Zr (Zr–S/Se–Zr 180°).", "The formation energy is relative to ω-Zr (lower in r²SCAN than its usual form), trigonal Se and orthorhombic S₈.", "The relaxed crystal is itself among the listed phases, one from Alexandria.", "No lower state came from starting with parallel spins."]}, "run_times": {"relaxation_and_ground_state": ["The learned potential PET-MAD, first guess at the structure, which DFT may not use (5 atoms): 14 s on 4 vCPUs (AMD EPYC).", "r²SCAN single point, 5 runs (5 atoms): from 7 s (320 k-points, light settings) to 13 s (960 k-points) on 4 vCPUs, summing to 50 s.", "r²SCAN relaxation (5 atoms, 320 k-points, 6 steps): 19 s on 4 vCPUs (Intel Xeon).", "r²SCAN relaxation (5 atoms, 960 k-points, 5 steps): 8 s on 16 vCPUs (AMD EPYC).", "r²SCAN single point with band energies (5 atoms, 432 k-points, bands at 307 k-points): 32 s on 4 vCPUs (Intel Xeon).", "Together these used 9.8 vCPU-minutes."]}}